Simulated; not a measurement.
{"formula": "Co8PdS8", "space_group": "Fm-3m", "property": "orbital make-up of the electronic states", "method": {"name": "r²SCAN, with Löwdin's projections of the states", "program": "our DFT code", "known_error": "In our tests on 61 crystals, our DFT code and VASP agreed within 0.05 eV on a centre and 1 point on a share nine times in ten, but another choice of orbitals often changes a share by 10 to 60% of itself, and typically moves a centre by 0.1 eV, or by 0.3 for an early metal's d and 0.7 for a metal's p."}, "notes": ["Our DFT code projects the states on free atoms' orbitals, made orthogonal by Löwdin's method, and our own script averages over energy, so counts and shares are approximate.", "A shell's centre is the mean energy of the middle 80% of its filled states, over all its element's atoms, and its marks are the means around their 10% and 90% points. Its count includes its share of the bonds, so a formally empty shell has one too.", "Energies are from the Fermi level, and states are counted down to −12 eV, or −17 for S 3p. A shell may have gaps between its marks, so its centre is a mean and needn't be a level. Weight in a distant band can pull a mark far out, and the centre too.", "Densities of states are of both spins, and are converged to about 5%, except beside narrow peaks and in dips. Those at the Fermi level are averaged over about 0.1 eV, so beside a steep edge they take in its tail.", "The rest of the states lies in shells that aren't named, such as most elements' outer s, or in no orbital, as between the atoms. Most metals' empty p shells aren't projected on, so their neighbours' counts and shares take in part of that weight."], "caution": "The crystal's structure or ground state is in some doubt; see the notes after the results.", "values": {"filled_shells": {"Co 3d": {"electrons_per_atom": 7.9, "centre_eV": -2.25, "lower_mark_eV": -5.4, "upper_mark_eV": -0.8}, "Pd 4d": {"electrons_per_atom": 8.9, "centre_eV": -3.81, "lower_mark_eV": -6.7, "upper_mark_eV": -2.2}, "S 3p": {"electrons_per_atom": 4.5, "centre_eV": -5.69, "lower_mark_eV": -7.3, "upper_mark_eV": -2.8}}, "states_at_the_fermi_level_per_eV_per_atom": 0.41, "mean_states_per_eV_per_atom_in_ranges_from_the_fermi_level": {"−1.5 to 0 eV": 1.06, "−0.3 to 0 eV": 0.31, "0 to 0.3 eV": 0.5, "0 to 1.5 eV": 0.81}, "shares_at_the_fermi_level_percent": {"Co 3d": 73, "S 3p": 19, "Pd 4d": 1, "the rest": 7}, "states_at_the_fermi_level_per_eV_per_atom_of_its_element": {"Co 3d": 0.63, "Pd 4d": 0.095, "S 3p": 0.17}}, "structure": {"cell": {"a": 9.933}, "sites": [["Co", "32f", 0.3736, 0.3736, 0.3736], ["Pd", "4a", 0, 0, 0], ["S", "8c", 0.25, 0.25, 0.25], ["S", "24e", 0.2493, 0, 0]], "relaxed_in": "r²SCAN", "starting_structure": "a calculated one from the Open Quantum Materials Database"}, "ground_state": {"method": "r²SCAN", "program": "our DFT code", "energy_above_hull_meV_per_atom": 53, "magnetic_order": "antiferromagnetic", "kind_of_order_is_decided_in_this_method": false}, "notes_on_the_results": {"notes": ["Within 1.5 eV of the Fermi level the density of states, per eV and atom and averaged over about 0.1 eV, is highest (2.02) at −1.30 eV. It stays above half of that from −1.93 to −0.88 eV, which reaches beyond those 1.5 eV. Within 1.5 eV of the Fermi level it is lowest (0.29) at −0.20 eV.", "The remaining notes are on the crystal's structure and ground state.", "The magnetic order is undecided, since the lowest states are too close to rank with confidence. DFT often gives a metal weak moments that the real one lacks, so this one's may not be real."]}, "run_times": {"this_property": ["Our DFT code, r²SCAN single point with density of states (17 atoms, 7×7×7 k-mesh, 13×13×13 k-mesh for the density of states, spin-polarised): 2.3 min on 16 vCPUs (AMD EPYC)."]}}